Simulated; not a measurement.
{"formula": "K4BaU3O12", "space_group": "Im-3m", "property": "refractive index and optical absorption", "method": {"name": "r²SCAN with spin–orbit coupling, by independent particles, with the shift that would give HSE06's gap without the coupling, and without excitons, local fields or phonons", "program": "dft", "known_error": "In our tests it missed 15 measured gaps of compounds of Tl, Pb or Bi by 0.4 eV on average, mostly too low, and eight refractive indices were 4% too high."}, "notes": ["Each transition is smeared by 0.1 eV, which limits how well an onset is placed.", "The remaining notes are on the crystal's structure and ground state.", "A real form can lie above another if it is made at high pressure or temperature. DFT can also misrank two forms, as r²SCAN puts rutile above anatase, and hcp Co above bcc.", "Where empty 5f levels set the gap, that in r²SCAN can be far narrower than a hybrid functional's, and we haven't tested it against measurement.", "With spin–orbit coupling a gap in r²SCAN is usually too narrow, so it needn't be nearer the real one than the gap without."], "caution": "Some of these results are doubtful; see the notes after them.", "values": {"refractive_index_at_long_wavelengths": 1.92, "electronic_permittivity": 3.69, "refractive_index_at_589_nm": 1.97, "abbe_number": 23, "onset_of_direct_absorption_at_1_per_μm_eV": 3.63, "onset_above_band_gap_eV": 0.29, "onset_of_direct_absorption_at_10_per_μm_eV": 4.21, "direct_absorption_at_589_nm_per_μm": 0, "efficiency_of_an_ideal_solar_cell_0.5_μm_thick_by_direct_absorption_percent": 0.9}, "structure": {"cell": {"a": 8.825}, "sites": [["K", "8c", 0.25, 0.25, 0.25], ["Ba", "2a", 0, 0, 0], ["U", "6b", 0, 0.5, 0.5], ["O", "12d", 0.25, 0, 0.5], ["O", "12e", 0.2841, 0, 0]], "relaxed_in": "r²SCAN", "starting_structure": "a calculated one from the Materials Project"}, "ground_state": {"method": "r²SCAN", "program": "dft", "energy_above_hull_meV_per_atom": 35, "magnetic_order": "none"}, "notes_on_the_results": {"notes": ["Every transition is moved up by 1.61 eV, which without the coupling would make the least direct gap 3.92 eV, as in HSE06. The coupling narrows r²SCAN's least direct gap by 0.56 eV, to 1.74 eV, which the shift makes 3.35 eV. It narrows r²SCAN's band gap by 0.57 eV, and the same change turns the 3.91 eV in HSE06 into 3.34 eV.", "Up to 10 eV, the mean ε₂, smoothed, has peaks of 2.4 at 6.0 eV, 2.9 at 7.5 eV and 3.4 at 8.6 eV.", "Without the coupling, by the same functional and shift, absorption would reach 1 per μm at 4.13 eV, which is 0.22 eV above its band gap of 3.91 eV; the index at 589 nm would be 1.98; the Abbe number would be 23.5; a film's efficiency would be 0.0%.", "With an empty 5f shell, the real absorption can begin far under HSE06's gap. UO₃'s begins about 1 eV under it (Wei et al., Chem. Sci. 16, 6744, 2025), and uranyl salts absorb from 2.5 eV (Skrodzki et al., Sci. Rep. 8, 11629, 2018), though our HSE06 gives UO₂F₂ a gap of 5.0 eV. r²SCAN misplaces the f levels of uranium, so the transitions from or to them are unreliable.", "HSE06's own gap with the coupling is 3.17 eV, where this spectrum takes 3.34.", "The remaining notes are on the crystal's structure and ground state.", "Another structure of this formula, one from the Materials Project in space group R-3m, lies 27 meV per atom below the crystal."]}, "run_times": {"this_property": ["HSE06 single point with band energies (20 atoms, 3×3×3 k-mesh, bands at 3 k-points): 80 s on 16 vCPUs (AMD EPYC).", "r²SCAN+SOC single point with band energies (20 atoms, 3×3×3 k-mesh, with a search for the band edges over many further k-points): 2.1 min on 16 vCPUs (AMD EPYC).", "r²SCAN+SOC single point with independent-particle optics (20 atoms, 4×4×4 k-mesh, 24×24×24 k-mesh for the optics, 220 empty bands): 2.6 h on 32 vCPUs (Intel Xeon).", "r²SCAN single point with independent-particle optics (20 atoms, 4×4×4 k-mesh, 24×24×24 k-mesh for the optics, 110 empty bands): 10 min on 16 vCPUs (Intel Xeon).", "r²SCAN single point with independent-particle optics (20 atoms, 4×4×4 k-mesh, 110 empty bands): 8.4 min on 4 vCPUs (AMD EPYC).", "Together these used 87 vCPU-hours."]}}